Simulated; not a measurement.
{"formula": "Rb2SrThS4", "space_group": "P2/m", "property": "point defect", "of": {"defect": "Li on Sr's site"}, "method": {"name": "HSE06 supercell at one k-point, with the atoms held where r²SCAN+rVV10 left them after a search in PBEsol, and corrected for its size", "program": "VASP 6.6.1, with our DFT code for the band gap and the permittivities, and pydefect 0.10.1 for the correction", "known_error": "Only two deep acceptors' levels were checked, which were 0.06 and 0.13 eV deeper than measured; it binds localised holes less deeply than our study in r²SCAN, by up to 2 eV in the widest gaps."}, "notes": ["Charges from +3 to −1 were calculated, in a supercell of 48 atoms whose images lie 11.3 Å apart. There, at one mean-value k-point, away from Γ, VASP relaxed 18 defect structures with PBEsol, and then, with r²SCAN+rVV10, the best at each charge that the defect held. A relaxation stops, often at its first step in the second functional, once it is predicted to gain under 4 meV more in the first or 8 meV in the second, and that gain is counted. One that runs out of steps may have up to 50 meV left. The size correction (after Kumagai and Oba) uses a static permittivity of 7.2 to 12.3 by axis.", "VASP then ran HSE06 on six of the defect's structures and on the perfect cell, with the atoms held. Those are the states that were stable in r²SCAN or might become so, and the hybrid hasn't tested any other charge. The valence-band top is the perfect cell's highest level, moved by r²SCAN's step from its k-point to the true top, and the gap of 3.2 eV is HSE06's by our DFT code. These values leave out spin–orbit coupling, which hardly changes the ground state's gap.", "This Li has no valence electron left to give once the defect's charge is −1, so at +1 and +3 the further holes are on the host's atoms. Only the nearest neighbours are listed, so longer bonds may be left out.", "The remaining notes are on the crystal's structure and ground state.", "The gap in r²SCAN+rVV10 is typically 20 to 30% too narrow, by our tests."], "caution": "Some of these results are doubtful; see the notes after them.", "values": {"host_band_gap_eV": 3.2, "stable_charges": [3, 1, -1], "transition_levels": [{"charges": "+3/+1", "above_valence_band_eV": 0.44, "below_conduction_band_eV": 2.76}, {"charges": "+1/-1", "above_valence_band_eV": 1.08, "below_conduction_band_eV": 2.12}]}, "structure": {"cell": {"a": 7.405, "b": 4.277, "c": 7.987, "beta": 107.87}, "sites": [["Rb", "1a", 0, 0, 0], ["Rb", "1e", 0.5, 0.5, 0], ["Sr", "1f", 0, 0.5, 0.5], ["Th", "1g", 0.5, 0, 0.5], ["S", "2m", 0.2556, 0, 0.701], ["S", "2n", 0.2831, 0.5, 0.3007]], "relaxed_in": "r²SCAN+rVV10", "starting_structure": "a calculated one from the Alexandria database"}, "ground_state": {"method": "r²SCAN+rVV10", "program": "our DFT code", "energy_above_hull_meV_per_atom": 1, "magnetic_order": "none"}, "notes_on_the_results": {"notes": ["As the Fermi level rises through the gap, the defect's charge goes from +3 to +1, then −1. (+3/+1) lies 0.44 eV above the valence-band top and 2.76 eV below the conduction-band bottom. It takes more than one electron at once (negative U), and there the charge +2 lies 0.24 eV higher. (+1/−1) lies 1.08 eV above the valence-band top and 2.12 eV below the conduction-band bottom. It takes more than one electron at once (negative U), and there the charge 0 lies 0.48 eV higher.", "Counting from the valence-band top, the study from r²SCAN+rVV10's energies, in the same gap, has (+3/+1) at 0.31 eV; (+1/0) at 0.88 eV; (0/−1) at 0.98 eV. That study's energy at a charge of 0 isn't plain r²SCAN's, whose self-interaction tends to spread a carrier. The trapped hole's energy is taken from its orbital, as calculated in the same structure without that carrier.", "At a charge of −1, it has 3 S at 2.53 to 2.71 Å, where Sr had 6 S at 2.98 Å (of which 3 S are now 3.31 to 3.49 Å away), and lies 0.6 Å off the site. At a charge of +1, it has 6 S at 2.53 to 3.15 Å, where Sr had 6 S at 2.98 Å, and lies 0.6 Å off the site, and 2 S atoms have moved 1.0 to 1.1 Å towards the defect's site, and two S have formed a bond of 2.13 Å. At a charge of +3, it has 4 S at 2.38 to 2.50 Å, where Sr had 6 S at 2.98 Å (of which 2 S are now 3.39 to 3.48 Å away), and lies 1.1 Å off the site, and one S atom has moved 2.2 Å towards the defect's site, and two S have formed a bond of 2.08 Å.", "With self-interaction taken out, the study in r²SCAN traps a hole 0.98 eV from the valence-band top, at a charge of 0. Methods can differ by half an eV or more on such a carrier, even on one structure.", "Much of the conduction-band bottom lies on Th, whose 5f levels r²SCAN+rVV10 misplaces, so the defect's levels are less sure than usual.", "In the study in r²SCAN, the last hole at a charge of +3 is bound hardly more deeply, if at all, than one that traps itself in the perfect crystal, which gains 0.19 eV with its self-interaction avoided. So it may belong or pass to the host, and that charge may not be stable. HSE06 often makes so wide a gap too narrow, by a few tenths of an eV or, in the widest, by over 2 eV, so levels may lie further from one edge or both than is given, and one just inside the true gap may be missed."]}, "run_times": {"this_property": ["Our DFT code, r²SCAN single point, 2 runs (8 atoms): 8 s (36 k-points) and 12 s (168 k-points) on 4 vCPUs.", "Our DFT code, r²SCAN single point with band energies, 3 runs (8 atoms): from 12 s (36 k-points, bands at 30 k-points) to 15 s (36 k-points, bands at 108 k-points) on 4 vCPUs, summing to 40 s.", "Our DFT code, HSE06 single point with band energies (8 atoms, 48 k-points, bands at 4 k-points): 67 s on 16 vCPUs (Intel Xeon).", "Our DFT code, r²SCAN DFPT Γ-point phonons, permittivity and Born charges with their ground state (8 atoms, 60 k-points, further k-points of its own for the field's response): 36 s on 16 vCPUs (Intel Xeon).", "pydefect, finite-size charge corrections, 35 runs: 2 to 5 s each on 4 vCPUs (AMD EPYC), summing to 1.7 min.", "Its runs, timed or not, include those on the perfect crystal, and the semilocal search for the defect's structures."]}}